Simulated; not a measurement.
{"layers_of": "EtCp", "formula": "C7H9", "series": "Only the coverage changes.", "abbreviations": {"EtCp": "ethylcyclopentadienyl, C7H9"}, "face": "NiSi(111)", "about": "Part of a network of reactions for the thermal atomic layer deposition of NiSi on itself. The slab was cut from the crystal at rev-vdW-DF2's lattice (a = 5.156, b = 3.364, c = 5.600 Å), and is 8.2 Å thick, with its lowest 57% of atoms held and Ni and Si outermost. In rev-vdW-DF2 it had the lowest surface energy, by only 1 to 3%, of 39 endings of 9 low-index faces that aren't polar, each in its smallest cell, at chemical potentials midway between those of the film's equilibria with its two neighbouring solids. In rev-vdW-DF2's tests of this slab with Cl, CO and an adatom, a finer k-mesh than the energies' moved an energy of adsorption by up to 0.01 eV (0.8%), a wider cell (where the site was the same) by 0.009 eV (0.7%), and more held layers by 0.03 eV (2.3%), where the percentages are of those energies' mean size.", "method": "Plane-wave PAW DFT in our DFT code. rev-vdW-DF2 made the structures and vibrations, from starts that learned potentials proposed, and r²SCAN+rVV10, optB88-vdW and RPBE are single points on those structures. optB88-vdW is close kin to rev-vdW-DF2, so their agreement shows little. RPBE has no dispersion, so it binds large fragments too weakly, to the slab and to each other. A star marks what is adsorbed. Energies are electronic, with no zero-point energy unless they say so. PET-MAD ran with D3 dispersion. The slab is Ni56Si64, with its lowest 68 atoms held, in a cell of 1.54 nm² by 27.5 Å, with a dipole correction. Its k-mesh is 2×2 shifted for structures and 3×3 shifted for energies, which are extrapolated from a Gaussian smearing of 0.2 eV. Each energy had a search for lower electronic states. rev-vdW-DF2's also tested for a magnet, and the other methods have spin only where it found one. Each layer is the lowest that was found with every copy whole and touching the slab, and with no atom of the slab over about 1.8 Å from its site. It has to repeat with the cell, so an order that doesn't fit is missed. Copies may not come within bonding distance, of about 1.25 single bonds, except by metal, Si or B atoms, or as bare P. Nothing here tests a layer against breaking up, or against a compound of the film. The cell holds only a few copies, and some counts can't pack evenly in it. So where the binding jumps, and by how much, depends on the cell as well as on the ligand. ", "known_errors": ["Against 9 binding energies of H, O and small molecules on Ru, Rh and Ir, derived from measurements, the mean absolute error was 0.33 eV (29% of the mean size) in rev-vdW-DF2, 0.49 (43%) in r²SCAN+rVV10, 0.33 (29%) in optB88-vdW and 0.29 (25%) in RPBE. In rev-vdW-DF2, all of them were too strong. RPBE's error is mostly that of NH₃ and two alkanes, which it binds too weakly or not at all. In rev-vdW-DF2, 7 differences between them of over 0.2 eV (0.61 on average) were 25% off, and 100% had the right sign. So rev-vdW-DF2 missed our pass mark (0.2 eV and 25%, with differences under 50% off and 85% right in sign). Trends between faces are barely tested. No measured case had a halogen, a precursor or a large ligand, or was on Mo or a compound.", "Against the 7 densest layers seen in vacuum on Ru and Rh, the mean absolute error was 0.10 of a layer (17% of the mean size) in rev-vdW-DF2, 0.14 (23%) in r²SCAN+rVV10, 0.10 (17%) in optB88-vdW and 0.08 (14%) in RPBE. Ours end where one more molecule binds by under 30 kT, partly at assumed temperatures, and Cl's and Br's were 56% and 31% too dense in rev-vdW-DF2, though slow sticking may limit the measured ones. Against 2 measured falls of binding with coverage on Ru, the mean absolute error was 0.18 eV (41% of the mean size) in rev-vdW-DF2, 0.15 (34%) in r²SCAN+rVV10, 0.18 (40%) in optB88-vdW and 0.07 (16%) in RPBE. So rev-vdW-DF2 met our pass mark (20% in the layers, and 0.2 eV and 50% in the falls). No measured case was of a large ligand, or on Mo or a compound.", "For 42 random fragments and faces, a search twice as long from another seed differed by 0.010 eV a copy on average over 216 counts (4% of their mean change with coverage), and 0.24 at worst, where no atom of the slab had moved by over 0.8 Å. Where one had, it was 0.037 eV a copy on average over 69 counts (11% of their mean change with coverage), and 0.23 at worst.", "In 54 random cases with no spin in the narrower cells, VASP's r²SCAN+rVV10 gave the changes in a copy's mean energy with coverage within 0.011 eV of this program's on average (2.4% of their mean size), and 0.05 eV at worst."], "search": "At each count the learned potential PET-MAD began 64 to 96 relaxations, of ordered and random arrangements and of changes to the lowest. Another learned potential also ranked the lowest, with short anneals. DFT relaxed up to 5 of each count, and a lower one may exist.", "reaction": "7 CH4(g) → (EtCp)* + 9.5 H2(g)", "how_to_read": "A further copy's energy is the mean for those added since the row before. Structures have z from the clean slab's highest atom, and leave out H. Distances between copies leave out H.", "clean_face_in_rev-vdW-DF2": {"sides_Å": [[12.78, 0.0], [-2.39, 12.08]], "repeats_of_its_smallest_cell": 4, "work_function_eV": 4.92, "highest_atoms_Å": "Ni 0.69 3.91 -1.69; Ni 6.48 6.93 -1.69; Ni -0.51 9.95 -1.69; Ni 7.68 0.89 -1.69; Ni 2.95 5.35 -1.38; Ni 8.74 8.37 -1.38; Ni 1.75 11.39 -1.38; Ni 9.93 2.33 -1.38; Si 2.22 7.40 -0.60; Si 8.01 10.42 -0.60; Si 3.42 1.36 -0.60; Si 9.21 4.38 -0.60; Ni 4.51 3.48 -0.51; Ni 10.30 6.50 -0.51; Ni 3.31 9.52 -0.51; Ni 11.50 0.46 -0.51; Si -0.56 5.36 -0.29; Si 5.24 8.38 -0.29; Si -1.75 11.40 -0.29; Si 6.43 2.34 -0.29; Si 4.90 5.86 -0.21; Si 10.69 8.88 -0.21; Si 3.70 11.90 -0.21; Si 11.89 2.84 -0.21; Ni 1.05 1.61 -0.25; Ni 6.84 4.63 -0.25; Ni -0.15 7.65 -0.25; Ni 5.65 10.67 -0.25; Si 2.29 3.52 0.00; Si 8.08 6.54 0.00; Si 1.09 9.56 0.00; Si 9.28 0.50 0.00"}, "layers": [{"copies": 1, "per_nm²": 0.6, "each_further_copy_eV": {"rev-vdW-DF2": 5.13, "r²SCAN+rVV10": 5.75, "optB88-vdW": 5.13, "RPBE": 7.4, "range": "2.27 eV, 39% of their mean size (0.62 eV without RPBE)", "signs": "agree"}, "in_rev-vdW-DF2": {"copies_by_their_bonds": {"C to 1 Si (×3)": 1}, "bonds_to_the_slab_Å": {"C–Si": "1.92 to 1.96"}, "mean_bader_charge_e": -1.7, "work_function_eV": 4.3, "largest_move_of_a_slab_atom_Å": 0.41, "structure_Å": "C 2.35 0.40 3.15; C 2.57 1.89 2.87; C 1.44 2.60 2.19; C 1.60 4.02 1.71; C 0.15 4.56 1.54; C -0.75 3.29 1.51; C 0.15 2.18 2.02"}}, {"copies": 2, "per_nm²": 1.3, "each_further_copy_eV": {"rev-vdW-DF2": 5.2, "r²SCAN+rVV10": 5.85, "optB88-vdW": 5.15, "RPBE": 7.51, "range": "2.36 eV, 40% of their mean size (0.70 eV without RPBE)", "signs": "agree"}, "mean_of_all_copies_eV": {"rev-vdW-DF2": 5.16, "r²SCAN+rVV10": 5.8, "optB88-vdW": 5.14, "RPBE": 7.46}, "in_rev-vdW-DF2": {"copies_by_their_bonds": {"C to 1 Si (×3)": 2}, "bonds_to_the_slab_Å": {"C–Si": "1.93 to 1.96"}, "to_the_nearest_other_copy_Å": "4.15", "mean_bader_charge_e": -1.73, "work_function_eV": 3.91, "largest_move_of_a_slab_atom_Å": 0.44, "structure_Å": "C 6.90 9.52 3.26; C 7.15 10.99 2.93; C 6.02 11.72 2.28; C 6.20 13.10 1.72; C 4.75 13.65 1.53; C 3.85 12.39 1.54; C 4.72 11.31 2.13; C 2.30 0.41 3.20; C 2.55 1.88 2.90; C 1.43 2.61 2.23; C 1.62 4.01 1.70; C 0.18 4.58 1.52; C -0.74 3.32 1.51; C 0.13 2.21 2.06"}}, {"copies": 3, "per_nm²": 1.9, "each_further_copy_eV": {"rev-vdW-DF2": 5.32, "r²SCAN+rVV10": 6.02, "optB88-vdW": 5.19, "RPBE": 7.57, "range": "2.38 eV, 40% of their mean size (0.83 eV without RPBE)", "signs": "agree"}, "mean_of_all_copies_eV": {"rev-vdW-DF2": 5.22, "r²SCAN+rVV10": 5.87, "optB88-vdW": 5.16, "RPBE": 7.49}, "in_rev-vdW-DF2": {"copies_by_their_bonds": {"C to 1 Si (×3)": 3}, "bonds_to_the_slab_Å": {"C–Si": "1.94 to 1.96"}, "to_the_nearest_other_copy_Å": "3.88 to 4.15", "mean_bader_charge_e": -1.74, "work_function_eV": 3.83, "largest_move_of_a_slab_atom_Å": 0.45, "structure_Å": "C 8.95 5.95 4.25; C 8.26 5.14 3.15; C 7.13 5.87 2.49; C 7.34 7.16 1.74; C 5.90 7.70 1.51; C 5.00 6.44 1.62; C 5.84 5.47 2.40; C 1.07 6.50 3.29; C 1.33 7.97 2.96; C 0.21 8.69 2.30; C 0.41 10.07 1.71; C -1.03 10.63 1.52; C -1.94 9.38 1.53; C -1.09 8.30 2.14; C 10.46 -0.19 3.86; C 9.46 -1.02 3.06; C 8.34 -0.23 2.45; C 7.04 -0.59 2.37; C 6.20 0.40 1.61; C 7.13 1.64 1.51; C 8.57 1.08 1.72"}}, {"copies": 4, "per_nm²": 2.6, "each_further_copy_eV": {"rev-vdW-DF2": 5.34, "r²SCAN+rVV10": 6.07, "optB88-vdW": 5.21, "RPBE": 7.65, "range": "2.44 eV, 40% of their mean size (0.86 eV without RPBE)", "signs": "agree"}, "mean_of_all_copies_eV": {"rev-vdW-DF2": 5.25, "r²SCAN+rVV10": 5.92, "optB88-vdW": 5.17, "RPBE": 7.53}, "in_rev-vdW-DF2": {"copies_by_their_bonds": {"C to 1 Si (×3)": 4}, "bonds_to_the_slab_Å": {"C–Si": "1.95 to 1.96"}, "to_the_nearest_other_copy_Å": "3.98 to 3.99", "mean_bader_charge_e": -1.76, "work_function_eV": 3.7, "largest_move_of_a_slab_atom_Å": 0.38, "structure_Å": "C 1.92 8.88 4.28; C 1.28 8.11 3.12; C 0.16 8.85 2.46; C -1.14 8.46 2.35; C -1.98 9.44 1.60; C -1.06 10.70 1.50; C 0.38 10.15 1.73; C 10.09 -0.16 4.29; C 9.46 -0.94 3.13; C 8.34 -0.20 2.46; C 7.05 -0.60 2.36; C 6.21 0.39 1.60; C 7.12 1.64 1.50; C 8.56 1.10 1.73; C 3.11 2.85 4.28; C 2.47 2.07 3.12; C 1.35 2.81 2.46; C 0.06 2.42 2.36; C -0.78 3.41 1.60; C 0.13 4.66 1.50; C 1.57 4.11 1.73; C 8.90 5.87 4.29; C 8.27 5.10 3.12; C 7.15 5.84 2.46; C 5.86 5.44 2.36; C 5.01 6.43 1.60; C 5.92 7.68 1.50; C 7.37 7.14 1.73"}}, {"copies": 5, "per_nm²": 3.2, "each_further_copy_eV": {"rev-vdW-DF2": 8.1, "r²SCAN+rVV10": 9.02, "optB88-vdW": 7.91, "RPBE": 10.24, "range": "2.33 eV, 26% of their mean size (1.11 eV without RPBE)", "signs": "agree"}, "mean_of_all_copies_eV": {"rev-vdW-DF2": 5.82, "r²SCAN+rVV10": 6.54, "optB88-vdW": 5.72, "RPBE": 8.08}, "in_rev-vdW-DF2": {"copies_by_their_bonds": {"C to 1 Si": 2, "C to 1 Si (×3)": 2, "C to 1 Ni (×2); C to 1 Si (×3)": 1}, "bonds_to_the_slab_Å": {"C–Ni": "2.23 to 2.30", "C–Si": "1.92 to 1.98"}, "to_the_nearest_other_copy_Å": "3.25 to 3.53", "mean_bader_charge_e": -1.31, "work_function_eV": 3.73, "largest_move_of_a_slab_atom_Å": 0.44, "structure_Å": "C 3.64 9.49 5.41; C 2.59 10.57 5.18; C 2.77 11.37 3.93; C 2.09 12.64 3.68; C 2.50 13.16 2.49; C 3.51 12.25 1.89; C 3.58 11.11 2.86; C 2.02 4.11 4.27; C 2.49 4.49 2.87; C 1.64 3.91 1.75; C 1.42 2.42 1.91; C 0.08 2.09 1.85; C -0.77 3.29 1.53; C 0.19 4.50 1.59; C 6.32 13.52 6.47; C 5.35 13.21 5.32; C 6.09 12.86 4.06; C 6.27 13.62 2.93; C 7.17 12.90 1.99; C 7.44 11.61 2.69; C 6.80 11.61 3.88; C 7.87 4.72 4.62; C 8.31 5.54 3.41; C 7.18 6.13 2.62; C 5.89 5.71 2.55; C 5.06 6.59 1.65; C 5.97 7.83 1.46; C 7.41 7.30 1.71; C 0.70 7.41 4.43; C 1.13 8.10 3.14; C 0.03 8.87 2.46; C -1.27 8.52 2.37; C -2.05 9.49 1.54; C -1.11 10.72 1.44; C 0.31 10.14 1.70"}}], "denser_layers": "The search stopped once further copies bound over 3.5 eV more weakly than a lone one on PET-MAD. The last rows may lie past any real saturation.", "whether_the_methods_agree_on_further_copies": {"margin_eV": 0.05, "on_each_member's_sign": {"agree": 5, "disagree": 0}, "on_each_pair's_order": {"agree": 7, "disagree": 0, "too_close_to_tell": 3}}, "run_times": ["a search for a fragment's layers with the learned potential PET-MAD (200 atoms): 2,948 s on 16 vCPUs (AMD EPYC).", "anneals by molecular dynamics, and relaxations with a learned potential, and not DFT, 5 runs (136 to 200 atoms): 67 to 121 s each on one shared H100.", "relaxations with a learned potential, and not DFT, 5 runs (136 to 200 atoms): 2 to 3 s each on one shared H100.", "rev-vdW-DF2 relaxation of a slab in our DFT code, 23 runs (120 to 200 atoms): 55 to 1,551 s each on 16 vCPUs (AMD EPYC).", "rev-vdW-DF2 single point on a slab in our DFT code, with a search for lower electronic states, 7 runs (120 to 200 atoms): 36 to 1,019 s each on 16 vCPUs (AMD EPYC, Intel Xeon).", "r²SCAN+rVV10 single point on a slab in our DFT code, with a search for lower electronic states, 6 runs (120 to 200 atoms): 214 to 475 s each on 16 vCPUs (AMD EPYC).", "optB88-vdW single point on a slab in our DFT code, with a search for lower electronic states, 6 runs (120 to 200 atoms): 69 to 173 s each on 16 vCPUs (AMD EPYC).", "RPBE single point on a slab in our DFT code, with a search for lower electronic states, 6 runs (120 to 200 atoms): 54 to 148 s each on 16 vCPUs (AMD EPYC)."]}